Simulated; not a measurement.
{"formula": "ZrTiGa", "space_group": "P4/nmm", "property": "magnetic ground state among collinear orders", "method": {"name": "r²SCAN", "program": "dft", "known_error": "On metals with no moment on V to Ni or in an f shell in our tests, it told rightly whether a magnet has a net moment or is an antiferromagnet in 4 of 7, gave moments to 7 of 18 that have no magnetic order, and made weak magnets' moments several times too large. Its competing phases and elements may have used one too. Put on one zero, their energies agreed within 0.13 meV per atom in nine of ten, but about one magnetic run in fifty ended in another state."}, "notes": ["The moments are spins alone, and a site's is that within a sphere whose radius is about 0.4 of its atom's shortest bond.", "The polarisation is averaged over about 0.1 eV.", "r²SCAN can give a metal moments that are too large, or that the real one lacks, and can choose the wrong order."], "caution": "Some of these results are doubtful; see the notes after them.", "structure": {"origin_choice": 2, "cell": {"a": 3.877, "c": 7.467}, "sites": [["Zr", "2c", 0.25, 0.25, 0.3528], ["Ti", "2a", 0.75, 0.25, 0], ["Ga", "2c", 0.25, 0.25, 0.7364]], "relaxed_in": "r²SCAN", "starting_structure": "a calculated one from the Alexandria database"}, "values": {"magnetic_order": "ferromagnetic", "kind_of_order_is_decided_in_this_method": false, "net_moment_μB_per_formula_unit": 0.88, "magnetisation_T": 0.18, "site_moments_μB": {"Ti": 0.72}, "spin_polarisation_at_fermi_level_percent": 13, "list_of_orders": [{"order": "parallel spins", "energy_meV_per_magnetic_atom": 0}, {"order": "spins opposed in none of the Ti–Ti pairs at 2.74 Å, none at 3.88 Å and all at 7.47 Å", "energy_meV_per_magnetic_atom": 3.2}, {"order": "spins opposed in 1/4 of the Ti–Ti pairs at 2.74 Å, half at 3.88 Å and none at 7.47 Å", "energy_meV_per_magnetic_atom": 17.9}, {"order": "parallel spins (0.8 μB on only half of the Ti)", "energy_meV_per_magnetic_atom": 25}]}, "ground_state": {"method": "r²SCAN", "program": "dft", "energy_above_hull_meV_per_atom": 0}, "notes_on_the_results": {"notes": ["By their coarse meshes of k-points, the list's energies can be several meV off.", "The magnetic order is undecided, since the lowest states are too close to rank with confidence. One of them has opposed spins and no net moment, and the values are for another.", "This is the lowest state found from 11 collinear starts. The list's distances and energies, per Ti, are from rougher runs with fewer k-points, on the structure relaxed from parallel spins. With the two compared states relaxed and with the full k-points, the best other state lies 1.8 meV per Ti higher. The list leaves out further states, from +43 up."]}}